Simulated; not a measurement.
{"formula": "BaLaCuS3", "space_group": "Pnma", "property": "relaxed structure and formation energy", "method": {"name": "r²SCAN", "program": "dft", "known_error": "On compounds other than oxides and halides in our tests, it missed measured formation enthalpies by 0.06 eV per atom and volumes by 1.6% on average. Its competing phases and elements may have used any of our builds. Put on one zero, their energies agreed within 0.13 meV per atom in nine of ten, but about one magnetic run in fifty ended in another state."}, "notes": ["A learned potential took the relaxation's first steps, and DFT finished it. No distortion of lower symmetry was looked for, except any that an order of spins or orbitals brings, so the crystal may be unstable against one.", "The hull is built from a list of measured and predicted phases of these elements, in the same method. Most of those were relaxed by a learned potential and then loosely by DFT, which in a few left the potential's cell as it was.", "In our tests the cohesive energies of 22 transition metals missed by 0.4 eV per atom on average, and a compound carries its elements' errors in proportion.", "A label such as S1 counts that element's sites, in the structure's order.", "The formation energy is relative to bcc Ba, double hcp La, fcc Cu and orthorhombic S₈.", "r²SCAN puts Cu's and Ag's filled d levels too high, so such a compound's gap is typically 0.6 to 1.1 eV too narrow, and can close."], "values": {"formation_energy_eV_per_atom": -1.996, "energy_above_hull_meV_per_atom": 0, "cohesive_energy_eV_per_atom": 5.12, "band_gap_eV": 1.28, "gap_is_direct": true, "least_direct_gap_eV": 1.28, "density_g_per_cm3": 5.07, "volume_Å3_per_atom": 23.78, "magnetic_order": "none", "dimensions_of_bonding": 3, "is_polar": false, "nearest_neighbours_Å": {"Cu–S": 2.32, "La–S": 2.92, "Ba–S": 3.15}, "neighbours": {"Ba": "7 S at 3.15 to 3.25 Å [1 more S at 3.73 Å]", "La": "7 S at 2.92 to 3.08 Å", "Cu": "4 S (1 at 2.32 and 3 at 2.38 Å) [CuS₄ tetrahedron, angles 103 to 126°]", "S1": "1 Cu at 2.38 Å, 3 La (2 at 2.92 and 1 at 3.08 Å) and 2 Ba at 3.25 Å", "S2": "2 Cu at 2.38 Å (126° apart), 2 La at 3.00 and 3.01 Å and 2 Ba at 3.19 Å", "S3": "1 Cu at 2.32 Å, 2 La at 2.95 Å and 3 Ba (1 at 3.15 and 2 at 3.20 Å)"}, "shortest_distances_of_other_pairs_Å": {"Ba–Cu": 3.41, "La–Cu": 3.66}, "lowest_mixture_of_other_formulas": [{"formula": "LaCuS2", "space_group": "Pnma", "share_of_atoms": 0.667, "formation_energy_eV_per_atom": -1.706, "structure_is_from": "our own calculations"}, {"formula": "BaS", "space_group": "Fm-3m", "share_of_atoms": 0.333, "formation_energy_eV_per_atom": -2.428, "structure_is_from": "the Materials Project"}], "energy_above_that_mixture_meV_per_atom": -49}, "structure": {"cell": {"a": 11.365, "b": 4.244, "c": 11.833}, "sites": [["Ba", "4c", 0.183, 0.25, 0.0086], ["La", "4c", 0.011, 0.25, 0.6814], ["Cu", "4c", 0.2533, 0.25, 0.2918], ["S", "4c", 0.1124, 0.25, 0.4402], ["S", "4c", 0.2747, 0.25, 0.7055], ["S", "4c", 0.4483, 0.25, 0.3497]], "relaxed_in": "r²SCAN", "before_relaxation": {"source": "a calculated one from the Materials Project", "space_group": "Pnma", "cell": {"a": 11.353, "b": 4.258, "c": 11.893}, "sites": [["Ba", "4c", 0.1833, 0.25, 0.0078], ["La", "4c", 0.0104, 0.25, 0.682], ["Cu", "4c", 0.2521, 0.25, 0.2916], ["S", "4c", 0.1106, 0.25, 0.4398], ["S", "4c", 0.2749, 0.25, 0.7042], ["S", "4c", 0.4488, 0.25, 0.3486]]}}, "notes_on_the_results": {"notes": ["Through its 7 S, Ba shares faces with 2 Ba, edges with 2 Ba, 6 La and 3 Cu, and corners with 4 La and 3 Cu. Through its 7 S, La shares edges with 6 Ba, 4 La and 4 Cu, and corners with 4 Ba, 2 La and 1 Cu. Through its 4 S, Cu shares edges with 3 Ba and 4 La, and corners with 3 Ba, 1 La and 2 Cu (Cu–S–Cu 126°).", "Another structure of this formula, one built by analogy with a form of BaGdCuS₃, in space group Cmcm, lies 9 meV per atom above the crystal.", "The relaxed crystal is itself among the listed phases, one from the Materials Project, and the Materials Project or the COD lists a sample in its space group.", "No moments survive from a start with parallel spins.", "The band gap is direct, at Γ."]}, "run_times": {"relaxation_and_ground_state": ["r²SCAN single point (24 atoms, 20 k-points, spin-polarised): 24 s on 4 vCPUs (AMD EPYC).", "r²SCAN single point (24 atoms, 84 k-points): 10 s on 16 vCPUs (AMD EPYC).", "r²SCAN relaxation (24 atoms, 20 k-points, 5 steps): 12 s on 16 vCPUs (AMD EPYC).", "r²SCAN single point with band energies (24 atoms, 20 k-points, bands at 54 k-points): 18 s on 16 vCPUs (AMD EPYC).", "r²SCAN single point with band energies (24 atoms, 20 k-points, bands at 4 k-points): 16 s on 4 vCPUs (AMD EPYC).", "Together these used 13 vCPU-minutes."]}}